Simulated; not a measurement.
{"step": "RuO(CH2CHCHCH2)* → RuO* + CH2CHCHCH2*", "face": "Ru(0001)", "about": "Part of a network of reactions for the thermal atomic layer deposition of Ru on itself. The slab was cut from the crystal at rev-vdW-DF2's lattice (a = 2.711, c = 4.276 Å), and is 6.4 Å thick, with its lowest 50% of atoms held. In rev-vdW-DF2's tests of this slab with Cl, CO and an adatom, a finer k-mesh than the energies' moved an energy of adsorption by up to 0.01 eV (0.5%), a wider cell (where the site was the same) by 0.01 eV (0.6%), and more held layers by 0.07 eV (3.3%), where the percentages are of those energies' mean size.", "method": "Plane-wave PAW DFT in our DFT code. rev-vdW-DF2 made the structures and vibrations, from starts that learned potentials proposed, and r²SCAN+rVV10, optB88-vdW and RPBE are single points on those structures. optB88-vdW is close kin to rev-vdW-DF2, so their agreement shows little, and RPBE has no dispersion, so it binds large fragments too weakly. A star marks what is adsorbed. Each fragment is alone in its cell on a clean face, where a film that grows is crowded and rough. Energies are electronic, with no zero-point energy unless they say so. The slab is Ru64, with its lowest 32 atoms held, in a cell of 1.02 nm² by 22.5 Å, with a dipole correction. Its k-mesh is 2×2 shifted for structures and 3×3 shifted for energies, which are extrapolated from a Gaussian smearing of 0.2 eV. Each energy had a search for lower electronic states. rev-vdW-DF2's also tested for a magnet, and the other methods have spin only where it found one. Wavenumbers are with the slab held still, so by the reduced mass the stretch of a bond to one of its atoms is too low, by up to about half where that atom is much the lighter. Reactants and products are each at their lowest found, and apart, from runs that aren't among those timed here. Atoms count as bonded within 1.22 times the sum of their covalent radii plus 0.1 Å, and hollows of different stacking aren't told apart.", "search": "The learned potential PET-MAD began 32 scans, and refined the lowest, which it also tried at 24 other places. Another learned potential climbed from 32 copies of the lowest tops. DFT tried 3 of the lowest paths, and a lower one may exist. Moves between sites and conformers are taken to be faster than the step. One calculator jumped between all these structures, which is the likely cause of any warning on its trajectory's energy.", "known_errors": ["Against 15 barriers of small molecules on Ru, Rh, Ir and NiAl, derived from measurements (three are those of functionals that match molecular beams, one of them RPBE), the mean absolute error was 0.41 eV (46% of the mean size) in rev-vdW-DF2, 0.50 (55%) in r²SCAN+rVV10, 0.35 (39%) in optB88-vdW and 0.16 (18%) in RPBE. On average rev-vdW-DF2 put the 7 from the gas 0.56 eV (77%) too low, the 5 splittings on the surface 0.29 eV (31%) too low and the 3 recombinations 0.28 eV (22%) too high. In rev-vdW-DF2, 29 differences between them of over 0.2 eV (0.87 on average) were 58% off, and 86% had the right sign. So rev-vdW-DF2 missed our pass mark (0.2 eV and 25%, with differences under 50% off and 85% right in sign). RPBE met it. Trends between faces are barely tested. No measured case had a halogen, a precursor or a large ligand, or was on Mo or a silicide.", "In all 26 whole reactions that were checked against tabulated enthalpies (of metal halides, carbonyls and RuO₄), all four methods put the way from the gaseous precursor to the film too far uphill, by a mean 1.6 to 1.9 eV a molecule (47% to 57% of the mean size). Their spread doesn't show this error, and how it's shared among the steps is unknown.", "A random 162 steps were searched again on PET-MAD alone, about three times as hard and from another seed. In rev-vdW-DF2 its top was over 0.1 eV lower (about 14% of a typical barrier) in 24, and that much higher in 11. Only 10 of the lower ones were converged saddles that lead to the products, and those were at most 0.5 eV lower.", "As a test of the program alone, VASP made r²SCAN+rVV10 single points on the same structures for 1099 steps of smaller fragments without spin. Its barriers differed from our DFT code's by a mean 0.004 eV (0.6% of their mean size), and by at most 0.03."], "outcome": "The top is a saddle that was converged on DFT's forces, with a negative curvature along its mode. DFT relaxations from its two sides gave the structures before and after it. Those could stop at 0.05 eV/Å, so either may be a shelf and no true minimum.", "top_above_the_reactants_eV": {"rev-vdW-DF2": 0.64, "r²SCAN+rVV10": 0.71, "optB88-vdW": 0.7, "RPBE": 0.53, "range": "0.18 eV, 28% of their mean size (0.07 eV without RPBE)"}, "reaction_energy_eV": {"rev-vdW-DF2": 0.1, "r²SCAN+rVV10": 0.14, "optB88-vdW": 0.17, "RPBE": -0.06, "range": "0.23 eV, 196% of their mean size (0.07 eV without RPBE)", "signs": "differ, but only by RPBE's"}, "rates": {"about": "By transition-state theory, at kT/h over the highest in free energy of the top and the two sides, with no tunnelling, diffusion or count of equivalent paths. Where two fragments meet, a constant is per site, and is to be multiplied by both coverages. The adsorbate's atoms vibrate harmonically on a rigid slab, with imaginary modes and those under 50 cm⁻¹ raised to that, which understates the entropy of what is loosely bound.", "°C": [200, 300, 400], "forward": {"rev-vdW-DF2_zero_point_change_to_the_top_eV": -0.04, "rev-vdW-DF2_prefactor_over_the_top_at_300_°C_per_s": "1.0e+13", "log10_rate_constant_per_s": {"rev-vdW-DF2": [6.6, 7.8, 8.6], "r²SCAN+rVV10": [5.9, 7.2, 8.1], "optB88-vdW": [5.9, 7.2, 8.1], "RPBE": [7.7, 8.7, 9.4], "range": [1.8, 1.5, 1.3], "range_without_RPBE": [0.7, 0.6, 0.5]}}, "backward": {"rev-vdW-DF2_zero_point_change_to_the_top_eV": -0.01, "rev-vdW-DF2_prefactor_over_the_top_at_300_°C_per_s": "2.5e+12", "log10_rate_constant_per_s": {"rev-vdW-DF2": [6.7, 7.7, 8.4], "r²SCAN+rVV10": [6.5, 7.5, 8.2], "optB88-vdW": [6.8, 7.8, 8.5], "RPBE": [6.1, 7.2, 8.0], "range": [0.7, 0.6, 0.5], "range_without_RPBE": [0.3, 0.3, 0.3]}}}, "in_rev-vdW-DF2": {"apart": {"RuO(CH2CHCHCH2)*": "Ru to 4 Ru; C to 1 Ru (×2); C to 2 Ru; H to 1 Ru; O to 1 Ru", "RuO*": "Ru to 3 Ru", "CH2CHCHCH2*": "C to 1 Ru (×2); C to 3 Ru (×2)"}, "along_the_path": {"before": {"eV_against_the_top_on_the_structures_mesh": -0.24, "parting_Ru1–C9_Å": 2.25, "bonded": "Ru to 3 Ru; C to 2 Ru (×2); C to 1 Ru (×2); H to 1 Ru"}, "top": {"eV_against_the_top_on_the_structures_mesh": 0.0, "parting_Ru1–C9_Å": 3.06, "bonded": "Ru to 4 Ru; C to 3 Ru (×2); C to 1 Ru (×2); H to 1 Ru"}, "after": {"eV_against_the_top_on_the_structures_mesh": -0.13, "parting_Ru1–C9_Å": 3.53, "bonded": "Ru to 3 Ru; C to 3 Ru (×2); C to 1 Ru (×2)"}}, "at_the_top": {"bonds_to_the_slab_Å": {"Ru1–Ru(s)": [2.39, 2.4, 2.68, 3.12], "C2–Ru(s)": [2.33, 2.35, 2.44], "C5–Ru(s)": [2.13], "C7–Ru(s)": [2.43, 2.48, 2.54], "H8–Ru(s)": [2.0], "C9–Ru(s)": [2.21]}, "own_bonds_Å": {"C2–H3": 1.14, "C2–C5": 1.46, "C5–C7": 1.44, "C7–H8": 1.14, "C7–C9": 1.44, "Ru1–O12": 1.69}, "bader_charge_e": -0.49, "bader_charges_e": {"Ru1": 0.59, "C2": -0.26, "C5": -0.1, "C7": -0.15, "C9": -0.14, "O12": -0.68}, "work_function_eV": {"clean": 5.3, "with_it": 5.13}, "d_band_centre_of_the_bonded_atoms_when_clean_eV": -1.46, "largest_move_of_a_slab_atom_Å": 0.17, "wavenumbers_cm-1": "30i 78 85 103 133 179 185 191 283 293 341 418 470 502 631 687 801 891 896 921 973 1017 1057 1089 1091 1197 1234 1309 1380 1425 2480 2509 2887 2997 3049 3081", "structure_Å": "Ru1 0.00 0.00 1.85; C2 1.23 6.55 1.81; H3 0.27 7.14 2.01; H4 2.07 7.10 2.28; C5 1.15 5.14 2.16; H6 1.95 4.69 2.75; C7 -0.07 4.40 1.96; H8 -1.03 5.01 1.98; C9 -0.21 3.01 2.32; H10 -1.20 2.71 2.69; H11 0.62 2.58 2.89; O12 -0.02 -0.23 3.53; Ru(s) -1.52 0.27 0.02; Ru(s) 0.00 -2.01 0.08; Ru(s) 1.51 0.28 0.02; Ru(s) -0.02 2.61 0.16; Ru(s) 1.37 5.01 0.04; Ru(s) 0.00 7.40 0.02; Ru(s) 2.69 7.37 0.03; Ru(s) -1.39 5.00 0.02"}}, "run_times": ["a search for a fragment's poses with the learned potential PET-MAD (76 atoms): 622 s on 16 vCPUs (AMD EPYC).", "a search for a step's saddles with the learned potential PET-MAD (76 atoms): 1,681 s on 16 vCPUs (AMD EPYC).", "rev-vdW-DF2 search for a saddle and its ends in our DFT code, with the learned potential PET-MAD choosing the steps, 2 runs (76 atoms): 553 to 901 s each on 16 vCPUs (AMD EPYC).", "rev-vdW-DF2 relaxation of a slab in our DFT code (64 atoms): 29 s on 16 vCPUs (AMD EPYC).", "rev-vdW-DF2 single point on a slab in our DFT code, with a search for lower electronic states, 3 runs (64 to 76 atoms): 16 to 367 s each on 16 vCPUs (AMD EPYC).", "r²SCAN+rVV10 single point on a slab in our DFT code, with a search for lower electronic states, 2 runs (64 to 76 atoms): 130 to 239 s each on 16 vCPUs (AMD EPYC).", "optB88-vdW single point on a slab in our DFT code, with a search for lower electronic states, 2 runs (64 to 76 atoms): 32 to 73 s each on 16 vCPUs (AMD EPYC).", "RPBE single point on a slab in our DFT code, with a search for lower electronic states, 2 runs (64 to 76 atoms): 24 to 47 s each on 16 vCPUs (AMD EPYC).", "searches for saddles and their ends with a learned potential, and not DFT (76 atoms): 16 s on one shared H100.", "rev-vdW-DF2 force constants of an adsorbate by finite differences in our DFT code, 2 runs (76 atoms): 587 to 627 s each on 16 vCPUs (AMD EPYC)."]}